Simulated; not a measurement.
{"formula": "BaNiIn2", "space_group": "Cmcm", "property": "plasma frequency and Fermi velocity", "method": {"name": "r²SCAN", "program": "The DFT code and BoltzTraP2 26.3.1", "known_error": "In our tests on 28 metals, its plasma frequencies missed the measured ones by 13% in the median and were mostly too high, most of all in the magnets Fe and FeSn, at 1.7 and 2.6 times the measured."}, "notes": ["BoltzTraP2 interpolated the bands from 1145 irreducible k-points. The sums over the Fermi surface are at 300 K, without spin–orbit coupling. The plasma frequency is Drude's, unscreened. All electrons are taken to have one mean free path λ, which isn't calculated. Correlations that make electrons heavier are left out."], "values": {"plasma_frequency_eV": 3.51, "rms_fermi_velocity_1e5_m_per_s": 4.82, "resistivity_times_mean_free_path_1e-16_ohm_m2": 20.2, "lowest_plasma_frequency_eV": 3.03, "highest_plasma_frequency_eV": 3.82, "resistivity_times_mean_free_path_along_best_axis_1e-16_ohm_m2": 17.6, "resistivity_times_mean_free_path_along_worst_axis_1e-16_ohm_m2": 25.1}, "structure": {"cell": {"a": 4.423, "b": 12.078, "c": 7.761}, "sites": [["Ba", "4c", 0, 0.0417, 0.25], ["Ni", "4c", 0, 0.7741, 0.25], ["In", "8f", 0, 0.3252, 0.0579]], "relaxed_in": "r²SCAN", "starting_structure": "a calculated one from the Alexandria database"}, "ground_state": {"method": "r²SCAN", "program": "dft", "energy_above_hull_meV_per_atom": 93, "magnetic_order": "none"}, "notes_on_the_results": {"notes": ["The plasma frequency is 3.82 eV along c, 3.63 along a and 3.03 along b, with a root mean square of 3.51. On their own k-mesh, these sums have 0.53 states per eV and atom at the Fermi level.", "The resistivity times λ is 17.6 × 10⁻¹⁶ Ω m² along c, 19.2 along a and 25.1 along b, with a harmonic mean of 20.2."]}, "run_times": {"this_property": ["r²SCAN single point with band energies (8 atoms, 240 k-points, bands at 83 k-points): 23 s on 4 vCPUs (Intel Xeon).", "r²SCAN single point with band energies, 6 runs (8 atoms, 240 k-points): from 10 s (bands at 172 k-points) to 44 s (bands at 1,145 k-points) on 16 vCPUs, summing to 1.9 min.", "BoltzTraP2, band interpolation and Boltzmann transport, 4 runs (8 atoms, 6 bands): from 4 s (83 irreducible k-points) to 8 s (1,145 irreducible k-points) on 4 vCPUs (Intel Xeon), summing to 20 s.", "Together these used 33 vCPU-minutes."]}}